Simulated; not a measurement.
{"series": "Ions by the loss of O from TeO2X2, in the gas", "what_changes": "the ligand X", "about": "These values are gathered from the members' own records, and the series may have further members that aren't given here. A pair of members is compared in the methods that have both. The methods disagree on it if two put it in opposite orders, each by more than any stated margin, and it's otherwise too close to tell if one is within that margin. Signs are counted likewise. A percentage is null where the mean size is within the margin. Agreement between methods doesn't show that they're right.", "quantities": [{"quantity": "the threshold at 0 K of dissociative attachment, with the electron on what is lost, in eV", "methods_and_checks": ["A threshold is the least energy that an electron has to bring for the parts at rest, with no barrier or resonance calculated, and a negative one means that the step gives out energy. Single points in PySCF, in a triple-zeta basis with diffuse functions (quadruple zeta for CCSD(T)), on ωB97X-D3(BJ) structures, with a shared spin–orbit shift and, unless the value is vertical, zero-point energy. A member may never have been made. Each ion has the lowest form that any start reached. Other isomers weren't searched for, and may lie lower. Thresholds of attachment aren't checked against measurements."], "members": [{"member": "e⁻ + TeO2F2 → TeOF2 + O⁻ (X = F)", "note": "ωB97M-V is 0.36 eV from CCSD(T) for this value, so the main value is unsure.", "ωB97M-V": 0.26, "PBE0-D3(BJ)": 0.39, "r²SCAN-D4": 0.48, "B2GP-PLYP-D3(BJ)": 0.39, "CCSD(T)": 0.61}, {"member": "e⁻ + TeO2Cl2 → TeOCl2 + O⁻ (X = Cl)", "ωB97M-V": 0.43, "PBE0-D3(BJ)": 0.53, "r²SCAN-D4": 0.61, "B2GP-PLYP-D3(BJ)": 0.54, "CCSD(T)": 0.73}, {"member": "e⁻ + TeO2Br2 → TeOBr2 + O⁻ (X = Br)", "ωB97M-V": 0.49, "PBE0-D3(BJ)": 0.59, "r²SCAN-D4": 0.67, "B2GP-PLYP-D3(BJ)": 0.61, "CCSD(T)": 0.79}, {"member": "e⁻ + TeO2(OH)2 → TeO(OH)2 + O⁻ (X = OH, hydroxo)", "ωB97M-V": 0.55, "PBE0-D3(BJ)": 0.67, "r²SCAN-D4": 0.75, "B2GP-PLYP-D3(BJ)": 0.68, "CCSD(T)": 0.88}], "agreement": {"margin": 0.05, "all methods": {"on_each_member's_sign": {"agree": 4, "disagree": 0}, "on_each_pair's_order": {"agree": 6, "disagree": 0}}, "PBE0-D3(BJ) against ωB97M-V": {"on_each_member's_sign": {"agree": 4, "disagree": 0}, "on_each_pair's_order": {"agree": 6, "disagree": 0}, "mean_difference": 0.113, "mean_absolute_difference_as_percent_of_the_mean_size": 26.0, "mean_absolute_difference_in_changes_between_members_as_percent_of_their_mean_size": 11.8}, "r²SCAN-D4 against ωB97M-V": {"on_each_member's_sign": {"agree": 4, "disagree": 0}, "on_each_pair's_order": {"agree": 6, "disagree": 0}, "mean_difference": 0.195, "mean_absolute_difference_as_percent_of_the_mean_size": 45.1, "mean_absolute_difference_in_changes_between_members_as_percent_of_their_mean_size": 15.1}, "B2GP-PLYP-D3(BJ) against ωB97M-V": {"on_each_member's_sign": {"agree": 4, "disagree": 0}, "on_each_pair's_order": {"agree": 6, "disagree": 0}, "mean_difference": 0.123, "mean_absolute_difference_as_percent_of_the_mean_size": 28.3, "mean_absolute_difference_in_changes_between_members_as_percent_of_their_mean_size": 7.5}, "CCSD(T) against ωB97M-V": {"on_each_member's_sign": {"agree": 4, "disagree": 0}, "on_each_pair's_order": {"agree": 6, "disagree": 0}, "mean_difference": 0.32, "mean_absolute_difference_as_percent_of_the_mean_size": 74.0, "mean_absolute_difference_in_changes_between_members_as_percent_of_their_mean_size": 19.4}}}, {"quantity": "the threshold at 0 K of dissociative ionisation, in eV", "methods_and_checks": ["A threshold is the least energy that an electron has to bring for the parts at rest, with no barrier or resonance calculated, and a negative one means that the step gives out energy. Single points in PySCF, in a triple-zeta basis with diffuse functions (quadruple zeta for CCSD(T)), on ωB97X-D3(BJ) structures, with a shared spin–orbit shift and, unless the value is vertical, zero-point energy. A member may never have been made. Each ion has the lowest form that any start reached. Other isomers weren't searched for, and may lie lower. The check that follows covers only the members that are marked as within it. On 16 measured thresholds of dissociative ionisation (of halomethanes, three hydrides and three carbonyls), ωB97M-V is off by a mean of 0.25 eV (2.1%), which passes the limit of 3% that was set beforehand, as do its trends."], "members": [{"member": "e⁻ + TeO2F2 → TeOF2⁺ + O + 2 e⁻ (X = F)", "note": "ωB97M-V is 0.45 eV from CCSD(T) for this value, so the main value is unsure.", "ωB97M-V": 12.72, "PBE0-D3(BJ)": 12.7, "r²SCAN-D4": 12.93, "B2GP-PLYP-D3(BJ)": 12.93, "CCSD(T)": 13.17}, {"member": "e⁻ + TeO2Cl2 → TeOCl2⁺ + O + 2 e⁻ (X = Cl)", "note": "ωB97M-V is 0.43 eV from CCSD(T) for this value, so the main value is unsure.", "ωB97M-V": 12.1, "PBE0-D3(BJ)": 12.07, "r²SCAN-D4": 12.33, "B2GP-PLYP-D3(BJ)": 12.33, "CCSD(T)": 12.53}, {"member": "e⁻ + TeO2Br2 → TeOBr2⁺ + O + 2 e⁻ (X = Br)", "note": "ωB97M-V is 0.42 eV from CCSD(T) for this value, so the main value is unsure.", "ωB97M-V": 11.86, "PBE0-D3(BJ)": 11.81, "r²SCAN-D4": 12.09, "B2GP-PLYP-D3(BJ)": 12.09, "CCSD(T)": 12.28}, {"member": "e⁻ + TeO2(OH)2 → TeO(OH)2⁺ + O + 2 e⁻ (X = OH, hydroxo)", "note": "ωB97M-V is 0.43 eV from CCSD(T) for this value, so the main value is unsure.", "ωB97M-V": 11.99, "PBE0-D3(BJ)": 11.93, "r²SCAN-D4": 12.15, "B2GP-PLYP-D3(BJ)": 12.16, "CCSD(T)": 12.41}], "agreement": {"margin": 0.05, "all methods": {"on_each_member's_sign": {"agree": 4, "disagree": 0}, "on_each_pair's_order": {"agree": 6, "disagree": 0}}, "PBE0-D3(BJ) against ωB97M-V": {"on_each_member's_sign": {"agree": 4, "disagree": 0}, "on_each_pair's_order": {"agree": 6, "disagree": 0}, "mean_difference": -0.04, "mean_absolute_difference_as_percent_of_the_mean_size": 0.3, "mean_absolute_difference_in_changes_between_members_as_percent_of_their_mean_size": 5.2}, "r²SCAN-D4 against ωB97M-V": {"on_each_member's_sign": {"agree": 4, "disagree": 0}, "on_each_pair's_order": {"agree": 6, "disagree": 0}, "mean_difference": 0.208, "mean_absolute_difference_as_percent_of_the_mean_size": 1.7, "mean_absolute_difference_in_changes_between_members_as_percent_of_their_mean_size": 8.6}, "B2GP-PLYP-D3(BJ) against ωB97M-V": {"on_each_member's_sign": {"agree": 4, "disagree": 0}, "on_each_pair's_order": {"agree": 6, "disagree": 0}, "mean_difference": 0.21, "mean_absolute_difference_as_percent_of_the_mean_size": 1.7, "mean_absolute_difference_in_changes_between_members_as_percent_of_their_mean_size": 7.4}, "CCSD(T) against ωB97M-V": {"on_each_member's_sign": {"agree": 4, "disagree": 0}, "on_each_pair's_order": {"agree": 6, "disagree": 0}, "mean_difference": 0.43, "mean_absolute_difference_as_percent_of_the_mean_size": 3.5, "mean_absolute_difference_in_changes_between_members_as_percent_of_their_mean_size": 3.7}}}, {"quantity": "the threshold at 0 K of dissociative attachment, with the electron on what remains, in eV", "methods_and_checks": ["A threshold is the least energy that an electron has to bring for the parts at rest, with no barrier or resonance calculated, and a negative one means that the step gives out energy. Single points in PySCF, in a triple-zeta basis with diffuse functions (quadruple zeta for CCSD(T)), on ωB97X-D3(BJ) structures, with a shared spin–orbit shift and, unless the value is vertical, zero-point energy. A member may never have been made. Each ion has the lowest form that any start reached. Other isomers weren't searched for, and may lie lower. Thresholds of attachment aren't checked against measurements."], "members": [{"member": "e⁻ + TeO2F2 → TeOF2⁻ + O (X = F)", "note": "ωB97M-V is 0.47 eV from CCSD(T) for this value, so the main value is unsure.", "ωB97M-V": -0.38, "PBE0-D3(BJ)": -0.38, "r²SCAN-D4": -0.13, "B2GP-PLYP-D3(BJ)": -0.3, "CCSD(T)": 0.09}, {"member": "e⁻ + TeO2Cl2 → TeOCl2⁻ + O (X = Cl)", "note": "ωB97M-V is 0.37 eV from CCSD(T) for this value, so the main value is unsure.", "ωB97M-V": -0.87, "PBE0-D3(BJ)": -0.87, "r²SCAN-D4": -0.69, "B2GP-PLYP-D3(BJ)": -0.79, "CCSD(T)": -0.49}, {"member": "e⁻ + TeO2Br2 → TeOBr2⁻ + O (X = Br)", "ωB97M-V": -0.91, "PBE0-D3(BJ)": -0.91, "r²SCAN-D4": -0.73, "B2GP-PLYP-D3(BJ)": -0.8, "CCSD(T)": -0.57}, {"member": "e⁻ + TeO2(OH)2 → TeO(OH)2⁻ + O (X = OH, hydroxo)", "ωB97M-V": 0.85, "PBE0-D3(BJ)": 0.84, "r²SCAN-D4": 1.0, "B2GP-PLYP-D3(BJ)": 0.89, "CCSD(T)": 1.2}], "agreement": {"margin": 0.05, "all methods": {"on_each_member's_sign": {"agree": 3, "disagree": 1}, "on_each_pair's_order": {"agree": 5, "disagree": 0, "too_close_to_tell": 1}}, "PBE0-D3(BJ) against ωB97M-V": {"on_each_member's_sign": {"agree": 4, "disagree": 0}, "on_each_pair's_order": {"agree": 5, "disagree": 0, "too_close_to_tell": 1}, "mean_difference": -0.0025, "mean_absolute_difference_as_percent_of_the_mean_size": 0.3, "mean_absolute_difference_in_changes_between_members_as_percent_of_their_mean_size": 0.5}, "r²SCAN-D4 against ωB97M-V": {"on_each_member's_sign": {"agree": 4, "disagree": 0}, "on_each_pair's_order": {"agree": 5, "disagree": 0, "too_close_to_tell": 1}, "mean_difference": 0.19, "mean_absolute_difference_as_percent_of_the_mean_size": 25.2, "mean_absolute_difference_in_changes_between_members_as_percent_of_their_mean_size": 5.2}, "B2GP-PLYP-D3(BJ) against ωB97M-V": {"on_each_member's_sign": {"agree": 4, "disagree": 0}, "on_each_pair's_order": {"agree": 5, "disagree": 0, "too_close_to_tell": 1}, "mean_difference": 0.0775, "mean_absolute_difference_as_percent_of_the_mean_size": 10.3, "mean_absolute_difference_in_changes_between_members_as_percent_of_their_mean_size": 3.6}, "CCSD(T) against ωB97M-V": {"on_each_member's_sign": {"agree": 3, "disagree": 1}, "on_each_pair's_order": {"agree": 5, "disagree": 0, "too_close_to_tell": 1}, "mean_difference": 0.385, "mean_absolute_difference_as_percent_of_the_mean_size": 51.2, "mean_absolute_difference_in_changes_between_members_as_percent_of_their_mean_size": 7.3}}}]}